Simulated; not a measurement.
{"formula": "BaZnAsF", "space_group": "P4/nmm", "property": "point defect", "of": {"defect": "O on As's site"}, "method": {"name": "HSE06 supercell at one k-point, with the atoms held where r²SCAN left them after a search in PBEsol, and corrected for its size", "program": "VASP 6.6.1, with our DFT code for the band gap and the permittivities, and pydefect 0.10.1 for the correction"}, "notes": ["Charges from +1 to −1 were calculated, in a supercell of 48 atoms whose images lie 9.5 Å apart. There, at one mean-value k-point, away from Γ, VASP relaxed eleven defect structures with PBEsol, and then, with r²SCAN, the best at each charge that the defect held. A relaxation stops, often at its first step in the second functional, once it is predicted to gain under 4 meV more in the first or 8 meV in the second, and that gain is counted. One that runs out of steps may have up to 50 meV left. The size correction (after Kumagai and Oba) uses a static permittivity of 13.5 to 17.8 by axis.", "Only the nearest neighbours are listed, so longer bonds may be left out.", "A shallow level's depth isn't the hybrid's own, since the model takes its mass and permittivity from the study in r²SCAN."], "values": {"host_band_gap_eV": 1.01, "stable_charges": [1, 0], "transition_levels": [{"charges": "+1/0", "above_valence_band_eV": 0.99, "below_conduction_band_eV": 0.01, "kind": "shallow donor"}]}, "structure": {"origin_choice": 2, "cell": {"a": 4.234, "c": 9.566}, "sites": [["Ba", "2c", 0.25, 0.25, 0.3366], ["Zn", "2a", 0.75, 0.25, 0], ["As", "2c", 0.25, 0.25, 0.8455], ["F", "2b", 0.75, 0.25, 0.5]], "relaxed_in": "r²SCAN", "starting_structure": "a calculated one from the Materials Project"}, "ground_state": {"method": "r²SCAN", "program": "our DFT code", "energy_above_hull_meV_per_atom": 0, "magnetic_order": "none"}, "notes_on_the_results": {"notes": ["VASP then ran HSE06 on three of the defect's structures and on the perfect cell, with the atoms held. Those are the states that were stable in r²SCAN or might become so, and the hybrid hasn't tested any other charge. The valence-band top is the perfect cell's highest level, moved by r²SCAN's step from its k-point to the true top, and the gap of 1.0 eV is HSE06's by our DFT code.", "As the Fermi level rises through the gap, the defect's charge goes from +1 to 0. (+1/0) is shallow: no deeper state of its electron was found, and a hydrogen-like model with a calculated band mass of 0.23 free-electron masses binds it by roughly 0.012 eV. No negative state was found to be stable in the gap (though the crossing (+1/−1) lies only 0.07 eV inside the conduction band).", "Counting from the valence-band top, the study from r²SCAN's energies, in the same gap, has (+1/0) shallow, about 0.012 eV from the conduction-band bottom by a hydrogen-like model.", "At a charge of +1, it has 2 Zn at 1.98 Å and 3 Ba at 2.77 to 3.60 Å, where As had 4 Zn at 2.58 Å and 4 Ba at 3.46 Å (of which 1 Ba is now 4.24 Å away and 2 Zn are now 3.38 Å away), and lies 0.8 Å off the site.", "The remaining notes are on the crystal's structure and ground state.", "At its size, the gap in r²SCAN is typically 20 to 40% too narrow, by our tests, and can be under half the real one."], "on_the_method": {"known_error": "Twenty donors' levels were 0.13 eV from measured ones on average, but the eight deeper than 0.1 eV were 0.3 off and the worst 1.2."}}, "run_times": {"this_property": ["Our DFT code, r²SCAN single point (8 atoms, 64 k-points): 8 s on 4 vCPUs (AMD EPYC).", "Our DFT code, HSE06 single point (8 atoms, 147 k-points): 38 s on 16 vCPUs (AMD EPYC).", "Our DFT code, r²SCAN single point with band energies (8 atoms, 147 k-points, bands at 4 k-points): 7 s on 4 vCPUs (AMD EPYC).", "Our DFT code, r²SCAN DFPT Γ-point phonons, permittivity and Born charges with their ground state (8 atoms, 256 k-points, further k-points of its own for the field's response): 78 s on 16 vCPUs (AMD EPYC).", "pydefect, finite-size charge corrections, 12 runs: 2 to 3 s each on 4 vCPUs (AMD EPYC), summing to 26 s.", "Its runs, timed or not, include those on the perfect crystal, and the semilocal search for the defect's structures."]}}